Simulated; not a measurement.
{"formula": "ZrS2", "space_group": "P-3m1", "property": "point defect", "of": {"defect": "O on S's site"}, "method": {"name": "DD-RSH-CAM supercell at one k-point, with the atoms held where r²SCAN+rVV10 left them after a search in PBEsol, and corrected for its size", "program": "VASP 6.6.1, with our DFT code for the band gap and the permittivities, and pydefect 0.10.1 for the correction"}, "notes": ["Charges from +2 to −2 were calculated, in a supercell of 54 atoms whose images lie 11.0 Å apart. There, at one mean-value k-point, away from Γ, VASP relaxed 16 defect structures with PBEsol, and then, with r²SCAN+rVV10, the best at each charge that the defect held. A relaxation stops, often at its first step in the second functional, once it is predicted to gain under 4 meV more in the first or 8 meV in the second, and that gain is counted. One that runs out of steps may have up to 50 meV left. The size correction (after Kumagai and Oba) uses a static permittivity of 6 to 43 by axis.", "VASP then ran DD-RSH-CAM on one of the defect's structures and on the perfect cell, with the atoms held. Those are the states that were stable in r²SCAN or might become so, and the hybrid hasn't tested any other charge. The valence-band top is the perfect cell's highest level, moved by r²SCAN's step from its k-point to the true top, and the gap of 1.8 eV is DD-RSH-CAM's by our DFT code. DD-RSH-CAM's share of exact exchange falls from 100% at short range to 12% at long range, which is the inverse of the crystal's electronic permittivity, and is half way between at 0.4 Å. Where a band edge is made of d levels whose shell isn't full, DD-RSH-CAM's gap can be far too wide: by 1 to 3 eV in the monoxides from MnO to NiO (Liu et al., 2020, J. Phys.: Condens. Matter 32, 015502). In our tests it is 0.7 eV too wide in TiO₂, whose shell is empty, and in LiCoO₂, whose cobalt has no moment, it is 6.5 eV where HSE06 gives 4.2.", "An electron that might trap itself beside it wasn't sought. Only the nearest neighbours are listed, so longer bonds may be left out.", "The remaining notes are on the crystal's structure and ground state.", "A crystal with this formula and space group has been made, but this one began from another, predicted structure, and needn't have the same arrangement of atoms.", "The gap in r²SCAN+rVV10 is typically 20 to 30% too narrow, by our tests."], "values": {"host_band_gap_eV": 1.85, "stable_charges": [0], "transition_levels": []}, "structure": {"cell": {"a": 3.674, "c": 5.862}, "sites": [["Zr", "1a", 0, 0, 0], ["S", "2d", "1/3", "2/3", 0.2461]], "relaxed_in": "r²SCAN+rVV10", "starting_structure": "a guess, made by putting other elements into another crystal's structure, and relaxing or resizing it with learned potentials"}, "ground_state": {"method": "r²SCAN+rVV10", "program": "our DFT code", "energy_above_hull_meV_per_atom": 0, "magnetic_order": "none"}, "notes_on_the_results": {"notes": ["The defect is neutral at every Fermi level, with no level found in the gap. No positive state was found to be stable in the gap. No negative state was found to be stable in the gap.", "Counting from the valence-band top, the study from r²SCAN+rVV10's energies, in HSE06's gap of 1.7 eV, has no level in the gap.", "At a charge of 0, it has 3 Zr at 2.12 Å, where S had 3 Zr at 2.57 Å, and lies 0.7 Å off the site.", "The remaining notes are on the crystal's structure and ground state.", "The crystal's relaxation began in space group P-3m1 with 9 atoms in the primitive cell, and ended within 0.03 Å of a smaller cell in that group."], "on_the_method": {"known_error": "This sort of defect wasn't checked systematically, but donors' levels deeper than 0.1 eV were 0.4 eV from measured ones on average, and anion vacancies' 0.2 eV."}}, "run_times": {"this_property": ["Our DFT code, r²SCAN DFPT permittivity and Born charges with their ground state (3 atoms, 288 k-points, further k-points of its own for the field's response): 18 s on 4 vCPUs (AMD EPYC).", "Our DFT code, RPA@r²SCAN dielectric matrix at one q-point with its ground state (3 atoms, 9 k-points, 615 empty bands, 150 eV screening cutoff): 2 s on 4 vCPUs (AMD EPYC).", "Our DFT code, DD-RSH-CAM single point (3 atoms, 288 k-points): 8 s on 16 vCPUs (AMD EPYC).", "Our DFT code, DD-RSH-CAM's screened stand-in single point with band energies (3 atoms, 288 k-points, bands at 3 k-points): 19 s on 16 vCPUs (AMD EPYC).", "Our DFT code, r²SCAN single point, 2 runs (3 atoms): 3 s (144 k-points) and 4 s (700 k-points) on 4 vCPUs (AMD EPYC).", "Our DFT code, r²SCAN single point with band energies, 2 runs (3 atoms, 144 k-points): 4 s (bands at 41 k-points) and 6 s (bands at 127 k-points) on 4 vCPUs (AMD EPYC).", "Our DFT code, HSE06 single point with band energies (3 atoms, 288 k-points, bands at 3 k-points): 15 s on 16 vCPUs (Intel Xeon).", "Our DFT code, r²SCAN single point with band energies (3 atoms, 288 k-points, bands at 4 k-points): 4 s on 4 vCPUs (Intel Xeon).", "Our DFT code, r²SCAN DFPT Γ-point phonons, permittivity and Born charges with their ground state (3 atoms, 288 k-points, further k-points of its own for the field's response): 17 s on 4 vCPUs (Intel Xeon).", "pydefect, finite-size charge corrections, 16 runs: 2 to 4 s each on 4 vCPUs, summing to 40 s.", "Its runs, timed or not, include those on the perfect crystal, and the semilocal search for the defect's structures."]}}